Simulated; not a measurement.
{"formula": "RbKFe4S6", "space_group": "Amm2", "property": "magnetic ordering temperature, exchange couplings and magnons", "method": {"name": "r²SCAN linear response, with a classical Monte Carlo", "program": "The DFT code and UppASD 6.0.2", "known_error": "On insulators it came within a fifth of the measured ordering temperature for 10 of 16 in our first test, but within a quarter for only 3 of 11 in a second, where it gave 0.5 to 5 times the measured one."}, "notes": ["These values belong to the calculated collinear order, which may well not be the real one, and another order would have others.", "The spins are turned slightly, with all the electrons free to relax, and the energy is mapped on E = −Σ J e·e over pairs of unit vectors, so a positive J favours parallel spins.", "The response is on a k-mesh of 32 points, with 252 empty bands and a smearing of 0.05 eV.", "The model leaves out anisotropy, which can hold a collinear order against a small gain.", "The Curie–Weiss temperature is much rougher than an ordering temperature, and can have the wrong sign where couplings compete.", "A coupling's neighbours are the number of such pairs that an atom of its first site has, on average.", "With the same couplings, quantum spins S would have mean-field and Curie–Weiss temperatures (S + 1)/S times as large as these classical ones.", "For Cr, Mn, Fe and Ni, r²SCAN's couplings are about 1.1 to 1.7 times too strong (judging by Alaei et al., arXiv:2504.15764). Classical spins order too low, which partly hides that in the temperature.", "The remaining notes are on the crystal's structure and ground state.", "r²SCAN can choose the wrong magnetic order, or give one to a crystal that really has none."], "caution": "Some of these results are doubtful; see the notes after them.", "values": {"neel_temperature_K": null, "mean_field_temperature_K": 1910, "curie_weiss_temperature_K": -1570, "model_keeps_the_order": false, "magnon_bandwidth_meV": null, "mean_spins_with_what_they_induce_μB": {"Fe": 3.71}, "chief_couplings": [{"pair": "Fe–Fe", "distance_Å": 2.67, "neighbours": 1, "spins": "parallel", "J_meV": 56.4}, {"pair": "Fe–Fe", "distance_Å": 2.74, "neighbours": 2, "spins": "opposed", "J_meV": -179.7}, {"pair": "Fe–Fe", "distance_Å": 3.83, "neighbours": 2, "spins": "opposed", "J_meV": -42.4}, {"pair": "Fe–Fe", "distance_Å": 5.48, "neighbours": 2, "spins": "parallel", "J_meV": -8.4}, {"pair": "Fe–Fe", "distance_Å": 6.48, "neighbours": 1, "spins": "parallel", "J_meV": -3.9}, {"pair": "Fe–Fe", "distance_Å": 7.78, "neighbours": 4, "spins": "parallel", "J_meV": -0.41}, {"pair": "Fe–Fe", "distance_Å": 7.78, "neighbours": 4, "spins": "parallel", "J_meV": 0.04}]}, "structure": {"cell": {"a": 5.479, "b": 9.154, "c": 11.313}, "sites": [["Rb", "2a", 0, 0, 0], ["K", "2b", 0.5, 0, 0.3416], ["Fe", "8f", 0.2499, 0.1459, 0.6697], ["S", "2a", 0, 0, 0.5551], ["S", "2b", 0.5, 0, 0.7846], ["S", "4d", 0, 0.2211, 0.2787], ["S", "4e", 0.5, 0.2269, 0.0567]], "relaxed_in": "r²SCAN", "starting_structure": "a calculated one from the Materials Project"}, "ground_state": {"method": "r²SCAN", "program": "dft", "energy_above_hull_meV_per_atom": 1, "magnetic_order": "antiferromagnetic"}, "notes_on_the_results": {"notes": ["In this calculation it is an insulator.", "All of one atom's couplings add up to: Fe +490 meV. In such a sum each counts as positive where it favours this order. The model fades them out between 7 and 14 Å, and each sum is of the faded ones, though the chief couplings are given whole. In the model, parallel spins lie 447 meV per spin above this order, with the structure held.", "Cooled in UppASD, the model ends in a spiral or canted state, 2.3 meV per spin below this order. That gain is 0.9% of the cooled state's energy. In that state the Fe–Fe pairs at 6.48 Å that are parallel in this order have a mean cosine of −1.00, and the Fe–Fe pairs at 7.04 Å that are opposed in this order have a mean cosine of +1.00.", "In a classical Monte Carlo (UppASD) the cooled state orders at 132 K, against 1910 K in mean field. Since that state isn't the collinear order that was calculated, only the mean-field figure, which is nearly the same for both, is given as a value. Its couplings of over a twentieth of the strongest join the spins only into chains. The Monte Carlo's figure then rests on what little holds the order together, and on the shape of the sample that was simulated, so it isn't given as a value. Whether and where the real crystal orders would also depend on quantum fluctuations and on the anisotropy, which is left out.", "The remaining notes are on the crystal's structure and ground state.", "Without a U, the gap in r²SCAN of a compound with moments on an open d shell can be several times too narrow."]}, "run_times": {"this_property": ["r²SCAN single point (24 atoms, 45 k-points, spin-polarised, light settings): 14 s on 16 vCPUs (Intel Xeon).", "r²SCAN single point with exchange couplings (24 atoms, 32 k-points, spin-polarised): 9.4 min on 16 vCPUs (Intel Xeon).", "UppASD, classical Heisenberg Monte Carlo temperature scan with the model's ground state (8 spins and 628 couplings per cell, supercells of some thousands of spins): 36 s on 16 vCPUs (AMD EPYC).", "Together these used 2.7 vCPU-hours."]}}